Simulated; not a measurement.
{"formula": "C8H12I2", "space_group": "C2/c", "property": "spin–orbit splittings at the band edges", "method": {"name": "r²SCAN with spin–orbit coupling", "program": "dft", "known_error": "In our tests on 11 semiconductors with no atom heavier than tellurium, r²SCAN's split-off energies were typically 5% under the measured ones (in Carrier and Wei, arXiv:cond-mat/0403409), while its gaps are usually too narrow, and its spin splittings have had only one test against measurement (Sakano et al., arXiv:1205.3005)."}, "notes": ["The bands, and so the gap, were made self-consistent with spin–orbit coupling, with no atom moved.", "The crystal has an inversion, which with time reversal keeps every level twofold, so no band's spins are split.", "Coordinates of k are in the reciprocal axes of the conventional cell.", "The remaining notes are on the crystal's structure and ground state.", "In a crystal of molecules, the gap in r²SCAN+rVV10 was typically 35 to 45% narrower than by G₀W₀ in our tests."], "values": {"r²SCAN_gap_without_the_coupling_eV": 3.29, "r²SCAN_gap_with_the_coupling_eV": 3.23, "valence_top_at": "zone-boundary point k = (1, 0, 0)", "conduction_bottom_at": "near k = (0.42, 0, 0.42)", "valence_spin_splitting_meV": 0, "valence_spin_splitting_coefficient_α_eV_Å": 0, "conduction_spin_splitting_meV": 0, "conduction_spin_splitting_coefficient_α_eV_Å": 0}, "structure": {"cell": {"a": 12.552, "b": 6.379, "c": 12.743, "beta": 94.55}, "sites": [["C", "8f", 0.0382, 0.1637, 0.127], ["C", "8f", 0.038, 0.0339, 0.2099], ["C", "8f", 0.0497, 0.3213, 0.3933], ["C", "8f", 0.1196, 0.1687, 0.048], ["H", "8f", 0.0165, 0.48, 0.3888], ["H", "8f", 0.0809, 0.1463, 0.9687], ["H", "8f", 0.0865, 0.3004, 0.4735], ["H", "8f", 0.1111, 0.3097, 0.338], ["H", "8f", 0.1568, 0.3241, 0.0484], ["H", "8f", 0.1823, 0.0519, 0.0621], ["I", "8f", 0.1557, 0.2106, 0.7326]], "relaxed_in": "r²SCAN+rVV10", "starting_structure": "a measured one from the Crystallography Open Database"}, "ground_state": {"method": "r²SCAN+rVV10", "program": "dft", "energy_above_hull_meV_per_atom": 140, "magnetic_order": "none"}, "notes_on_the_results": {"notes": ["Without the coupling, neither edge is a threefold level that lies clear of the other bands, so no split-off energy is given.", "The remaining notes are on the crystal's structure and ground state.", "Its volume ends 5% smaller than in the measured structure from which it began. The calculation leaves out thermal and zero-point expansion."]}, "run_times": {"this_property": ["r²SCAN single point, 2 runs (44 atoms): 6 s (24 k-points) and 12 s (80 k-points) on 16 vCPUs (Intel Xeon).", "r²SCAN single point with band energies, 3 runs (44 atoms, 24 k-points): from 8 s (bands at 10 k-points) to 15 s (bands at 63 k-points) on 16 vCPUs (Intel Xeon), summing to 33 s.", "r²SCAN+SOC single point with band energies (44 atoms, 24 k-points, with a search for the band edges over many further k-points): 26 s on 16 vCPUs (Intel Xeon).", "Together these used 21 vCPU-minutes."]}}